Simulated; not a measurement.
{"series": "The resistivity of H between the sites in conductors for wiring (those whose own defects typically add over 60 µΩ·cm per at.%)", "what_changes": "the conductor, and the site in a compound", "about": "These values are gathered from the members' own records, and the series may have further members that aren't given here. A pair of members is compared in the methods that have both. The methods disagree on it if two put it in opposite orders, each by more than any stated margin, and it's otherwise too close to tell if one is within that margin. Signs are counted likewise. A percentage is null where the mean size is within the margin. Agreement between methods doesn't show that they're right.", "quantities": [{"quantity": "the added resistivity in the dilute limit, in µΩ·cm per at.%, as a mean over directions", "methods_and_checks": ["The cold residual resistivity of a lone relaxed defect, by plane-wave PAW DFT, with no spin–orbit coupling. This method passed its lab check on elemental metals. The main method differed from the measured residual resistivities of 67 solutes and vacancies, in 12 elemental metals, by 30% on average, where our limit for passing is 35%. The 6 vacancies were off by a factor of 1.6 on average (5 too high), and the 12 solutes in cobalt by a factor of 1.6 on average (11 too low). The worst was a magnetic solute, too low by a factor of 4.9 in r²SCAN, but within a quarter in three other functionals. The main method differed from 6 less certain values, among them Ru's only two, by a factor of 2.3 on average. We found no measurement for Rh, Ir or a compound."], "members": [{"member": "CoSi: H between the sites", "note": "Its final runs have a smearing of 0.03 eV, in place of our usual 0.1, unless this note says otherwise. Defects add very much in this crystal, as they do in semimetals. The value is only the slope at vanishing concentration, with the pure, cold crystal's Fermi level. A whole at.% would shift and blur the bands, and may add far less, as it may at room temperature. The small cell's value is 32% higher, so the large one's may not have converged. In r²SCAN, PBEsol, RPBE and LAK the program warns that the defect's disturbance fills the supercell.", "r²SCAN": 51.1, "PBEsol": 45.6, "RPBE": 43.8, "LAK": 56.5}, {"member": "MoSi2: H between the sites", "note": "Defects add very much in this crystal, as they do in semimetals. The value is only the slope at vanishing concentration, with the pure, cold crystal's Fermi level. A whole at.% would shift and blur the bands, and may add far less, as it may at room temperature. The small cell's value is 76% higher, so the large one's may not have converged. In r²SCAN, PBEsol, RPBE and LAK the program warns that the defect's disturbance fills the supercell.", "r²SCAN": 12.7, "PBEsol": 8.97, "RPBE": 10.2, "LAK": 18.4}, {"member": "Al3Nb: H between the sites", "note": "Its final runs have a smearing of 0.03 eV, in place of our usual 0.1, unless this note says otherwise. Defects add very much in this crystal, as they do in semimetals. The value is only the slope at vanishing concentration, with the pure, cold crystal's Fermi level. A whole at.% would shift and blur the bands, and may add far less, as it may at room temperature. The small cell's value is 72% higher, so the large one's may not have converged. In r²SCAN, PBEsol, RPBE and LAK the program warns that the defect's disturbance fills the supercell.", "r²SCAN": 12.2, "PBEsol": 9.98, "RPBE": 10.2, "LAK": 14.2}, {"member": "RhSi: H between the sites", "note": "Defects add very much in this crystal, as they do in semimetals. The value is only the slope at vanishing concentration, with the pure, cold crystal's Fermi level. A whole at.% would shift and blur the bands, and may add far less, as it may at room temperature. In r²SCAN, PBEsol, RPBE and LAK the program warns that the defect's disturbance fills the supercell.", "r²SCAN": 27.2, "PBEsol": 26.7, "RPBE": 27.4, "LAK": 28.6}, {"member": "TiSi: H between the sites", "note": "Defects add very much in this crystal, as they do in semimetals. The value is only the slope at vanishing concentration, with the pure, cold crystal's Fermi level. A whole at.% would shift and blur the bands, and may add far less, as it may at room temperature. The small cell's value is 20% higher, so the large one's may not have converged. In LAK the program warns that the defect's disturbance fills the supercell.", "r²SCAN": 4.99, "PBEsol": 4.77, "RPBE": 5.01, "LAK": 5.14}, {"member": "VSi2: H between the sites", "note": "Defects add very much in this crystal, as they do in semimetals. The value is only the slope at vanishing concentration, with the pure, cold crystal's Fermi level. A whole at.% would shift and blur the bands, and may add far less, as it may at room temperature.", "r²SCAN": 5.18, "PBEsol": 4.67, "RPBE": 4.75, "LAK": 5.13}, {"member": "WSi2: H between the sites", "note": "Defects add very much in this crystal, as they do in semimetals. The value is only the slope at vanishing concentration, with the pure, cold crystal's Fermi level. A whole at.% would shift and blur the bands, and may add far less, as it may at room temperature. The small cell's value is 82% higher, so the large one's may not have converged. In r²SCAN, PBEsol, RPBE and LAK the program warns that the defect's disturbance fills the supercell.", "r²SCAN": 6.87, "PBEsol": 5.53, "RPBE": 5.92, "LAK": 7.78}], "agreement": {"margin": 0.1, "all methods": {"on_each_member's_sign": {"agree": 7, "disagree": 0}, "on_each_pair's_order": {"agree": 19, "disagree": 2}}, "PBEsol against r²SCAN": {"on_each_member's_sign": {"agree": 7, "disagree": 0}, "on_each_pair's_order": {"agree": 19, "disagree": 1, "too_close_to_tell": 1}, "mean_difference": -2.0, "mean_absolute_difference_as_percent_of_the_mean_size": 11.7, "mean_absolute_difference_in_changes_between_members_as_percent_of_their_mean_size": 12.8}, "RPBE against r²SCAN": {"on_each_member's_sign": {"agree": 7, "disagree": 0}, "on_each_pair's_order": {"agree": 19, "disagree": 1, "too_close_to_tell": 1}, "mean_difference": -1.85, "mean_absolute_difference_as_percent_of_the_mean_size": 11.1, "mean_absolute_difference_in_changes_between_members_as_percent_of_their_mean_size": 15.5}, "LAK against r²SCAN": {"on_each_member's_sign": {"agree": 7, "disagree": 0}, "on_each_pair's_order": {"agree": 20, "disagree": 0, "too_close_to_tell": 1}, "mean_difference": 2.22, "mean_absolute_difference_as_percent_of_the_mean_size": 13.0, "mean_absolute_difference_in_changes_between_members_as_percent_of_their_mean_size": 15.3}}}]}